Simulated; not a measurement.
{"formula": "CaSnSe2", "space_group": "P4/nmm", "property": "band gap under pressure", "method": {"name": "r²SCAN+rVV10, from cells of slightly less and more volume with the shape and atoms relaxed, at 0 K", "program": "dft", "known_error": "In our tests of r²SCAN on nine mostly stiff crystals without moments, the gap's dE/d ln V was on average 1.0 eV from the measured one and its dE/dP 7 meV per GPa, though a soft crystal's error per GPa can be many times that."}, "notes": ["The slopes leave out spin–orbit coupling, which can change them."], "caution": "Some of these results are doubtful; see the notes after them.", "values": {"gap_slope_with_pressure_meV_per_GPa": -54.3, "gap_slope_with_log_volume_eV": 2.95, "least_direct_gap_slope_with_log_volume_eV": 2.86, "hydrostatic_bulk_modulus_GPa": 54.3}, "structure": {"origin_choice": 2, "cell": {"a": 4.209, "c": 11.978}, "sites": [["Ca", "2c", 0.25, 0.25, 0.1247], ["Sn", "2c", 0.25, 0.25, 0.6275], ["Se", "2c", 0.25, 0.25, 0.3702], ["Se", "2c", 0.25, 0.25, 0.8766]], "relaxed_in": "r²SCAN+rVV10", "starting_structure": "a calculated one from the Open Quantum Materials Database"}, "ground_state": {"method": "r²SCAN+rVV10", "program": "dft", "energy_above_hull_meV_per_atom": 40, "band_gap_eV": 0.45, "band_gap_with_spin_orbit_eV": 0.39, "magnetic_order": "none"}, "notes_on_the_results": {"notes": ["With 2% less and more volume (steps of 0.02 in ln V), and the shape and atoms relaxed, the pressure changes by +1.13 and −1.04 GPa, which is a bulk modulus of 54.3 GPa. Each 1% of volume changes a by 0.32% and c by 0.35%.", "The r²SCAN+rVV10 gap changes by −59 meV when squeezed and by +59 meV when stretched, so dE/d ln V is 2.95 eV and dE/dP is −54.3 meV per GPa.", "The least direct gap changes by −57 meV when squeezed and by +57 meV when stretched, so its dE/d ln V is 2.86 eV and its dE/dP is −52.8 meV per GPa.", "Its elastic constants give a hydrostatic bulk modulus of 51.2 GPa instead, so the modulus and any slopes are rough.", "The remaining notes are on the crystal's structure and ground state.", "The crystal's relaxation began in space group P2_1/m with 8 atoms in the primitive cell, and ended within 0.03 Å of the higher symmetry of space group P4/nmm.", "Another structure of this formula, one from Alexandria in space group P4/mmm, lies 16 meV per atom below the crystal.", "In r²SCAN+rVV10, a gap as narrow as this crystal's is often half the real one, or less."]}, "run_times": {"this_property": ["r²SCAN+rVV10 relaxation in a fixed cell, 7 runs (8 atoms, 196 k-points): from 10 s (3 steps) to 28 s (7 steps) on 16 vCPUs (AMD EPYC), summing to 1.8 min.", "r²SCAN+rVV10 single point with band energies, 3 runs (8 atoms, 112 k-points, bands at 62 k-points): 8 to 10 s each on 16 vCPUs (AMD EPYC), summing to 26 s.", "Together these used 35 vCPU-minutes."]}}